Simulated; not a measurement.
{"formula": "Ni3Al", "space_group": "Pm-3m", "property": "a calculation that gave no result", "of": "relaxed structure and ground state", "method": {"name": "r²SCAN-L", "program": "VASP 6.6.1", "in_general": "The crystal is relaxed with density functional theory in VASP, a plane-wave PAW code, using r²SCAN-L, a meta-GGA functional that takes the density's Laplacian in place of the orbitals' kinetic energy, with spin. DFT starts from a learned potential's guess (PET-MAD or PET-OMat) where that lies near the starting structure, and from the starting structure too where the guess goes far. A few collinear magnetic orders are tried wherever a moment survives, and the relaxation keeps the starting symmetry unless such an order lowers it. All this is at 0 K, for perfectly ordered crystals, without zero-point energy, spin–orbit coupling, a Hubbard U or long-range dispersion forces. VASP gives the energies, forces and stresses, and our own optimiser moves the atoms and the cell, with the stress corrected for the finite cutoff. With moments it converges badly in VASP at these settings. In our tests on 16 small magnets a tenth of its runs failed, and only four crystals had a result after four or more hours on 16 CPUs. Four elements that it doesn't take here converged in it to energies that seem too low by over 0.1 eV per atom, and a compound could do the same."}, "notes": ["Its times may leave out other runs that it had begun."], "structure": {"relaxed_in": null, "starting_structure": "a calculated one from the Materials Project", "before_relaxation": {"space_group": "Pm-3m", "cell": {"a": 3.523}, "sites": [["Ni", "3c", 0, 0.5, 0.5], ["Al", "1a", 0, 0, 0]]}}, "notes_on_the_results": {"notes": ["The electrons settled in another state when the bands were calculated."]}, "run_times": {"this_calculation": ["VASP, r²SCAN-L single point, 11 runs (light settings): from 49 s (4 atoms, 500 k-points) to 24 min (4 atoms, 500 k-points, spin-polarised) on 4 vCPUs (AMD EPYC), summing to 83 min.", "VASP, r²SCAN-L single point (16 atoms, 256 k-points, spin-polarised, light settings): 36 min on 16 vCPUs (AMD EPYC).", "The learned potential PET-OMat, finite-difference Hessian to precondition DFT's relaxation, 3 runs (4 atoms): 7 to 12 s each on 4 vCPUs (AMD EPYC), summing to 30 s.", "VASP, r²SCAN-L relaxation (4 atoms, 500 k-points, spin-polarised, 3 steps): 26 min on 4 vCPUs (AMD EPYC).", "VASP, r²SCAN-L relaxation, 2 runs (4 atoms, 2,916 k-points): 2.8 min (3 steps) and 17 min (spin-polarised, 4 steps) on 16 vCPUs (AMD EPYC).", "VASP, r²SCAN-L single point with band energies, 2 runs (4 atoms, 2,916 k-points, bands at 118 k-points, spin-polarised): 7.6 to 14 min each on 16 vCPUs (AMD EPYC).", "Together these used 28 vCPU-hours."]}}